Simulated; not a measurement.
{"material": "amorphous SiO₂/largely crystalline HfO₂ with an oxide layer of 75% Lu and 25% Ba", "family": "dipole layers between amorphous silica and largely crystalline hafnia", "design": {"dopant": "Lu", "codopant": "Ba", "share": 25}, "added_cations_1e14_per_cm2": {"Ba": 1.81, "Lu": 5.44}, "method": "Learned potentials made this structure. NEP89 quenched the two films, and PET-MAD relaxed them, and then, with every mass set to 25 u, melted the middle of the stack at 5000 K, held it at 3200 K for 4.5 ps, cooled it to 1400 K in 9 ps and then to 100 K, and relaxed it. r²SCAN at 500 eV (PAW, Γ point, dipole correction) then relaxed it for up to 12 steps, towards 0.12 eV/Å. Atoms tagged 0 stayed where the potentials put them, and those tagged 2 moved as one body. The undoped stacks' and crystalline oxides' values were calculated beforehand in the DFT code, with the same PAW files. A threshold shift is the vacuum step of a blank, which is the same stack with a layer of HfO₂, less this stack's.", "check_against_measurements": "This method missed its check: for six elements, differences between mean shifts were 0.32 V off, where 0.25 was allowed and predicting no change gives 0.44. That supports a large change's direction, and not its size. The other quantities are unchecked. No measured shift was compared for Ba. No measured shift was compared for Lu.", "limits": "There is no silicon channel, gate metal or fixed charge, and the layer was put at the interface by hand. The potentials have no explicit long-range electrostatics. PET-MAD's energies favour large dipoles more than r²SCAN's do, so it probably exaggerates differences between layers. The slab's free faces can set its gap. The melt's height is fixed by an assumed volume for each oxide, which the added thickness mostly repeats.", "note": "This is one small glass. Its step scatters from glass to glass by 0.6 to 1.2 V, depending on the layer, so only the mean of many is a prediction. A state's shares are as the DFT code divides it among the atoms, and another division would give other shares.", "zero_of_the_shifts": "The blank only adds HfO₂ to HfO₂, which should shift nothing, yet its vacuum step lies 0.26 ± 0.05 V from that of the stack with no layer, for an unknown cause. So the zero of these shifts is unsure by about that much, and those from the blank were mostly more negative than the measured ones.", "threshold_shift_of_all_cells_V": {"mean": -0.548, "standard_error": 0.073, "cells": 128, "mean_from_the_stack_with_no_layer": -0.284}, "r2SCAN": {"vacuum_step_hafnia_less_silica_eV": -0.577, "slab_gap_eV": 3.751, "highest_filled_state_shares": {"O": 0.92, "Si": 0.01, "Hf": 0.01, "Lu": 0.03, "Ba": 0.03}, "lowest_empty_state_shares": {"O": 0.45, "Si": 0.0, "Hf": 0.54, "Lu": 0.0, "Ba": 0.0}, "threshold_shift_V": 0.123, "largest_force_left_eV_per_angstrom": 0.096, "dopants": {"Ba": {"effective_coordination_number": 4.75, "oxygen_bond_angstrom": 2.628, "share_of_its_oxygens_on_Si": 0.89, "share_of_its_oxygens_on_Hf": 0.22}, "Lu": {"effective_coordination_number": 5.42, "oxygen_bond_angstrom": 2.218, "share_of_its_oxygens_on_Si": 0.44, "share_of_its_oxygens_on_Hf": 0.7}}, "Si_O_Si_bridges": 40, "oxygens_on_one_Si": 16, "O_O_bonds": 0}, "structure_from_the_learned_potentials": {"cell_angstrom": [10.5, 10.5, 29.0], "elements": "O O Si Si Si O O O Si O O Si O O Si O Si O Si Si O O O O O Si O Si O O O O Si O Si Si O O Si O O O O Si O O O O O O Si O O Si O O O O O O Si O Si O Si Si O O O Si Si O O O O O O O Hf O O Hf O Hf O Hf Hf O Hf O Hf Hf O O Hf O O O Hf O O O O O O Hf O O Hf O O Hf O O Hf O Hf O Hf O Hf Hf Hf O Hf O Hf O O O Hf O O O O O O O O O Hf O O Hf O O Lu O Lu Lu Lu O O Ba O Ba O Lu O O O O Lu", "tags": "1110001110011001101110100001111000000010001001111010111100111110101110002211112111212211122112112221222112211121111121111221221112121211221111121111111111111111111", "positions_angstrom": [[5.007, 8.944, 10.333], [9.702, 8.45, 13.617], [0.572, 6.319, 10.933], [5.177, 0.056, 6.756], [10.236, 8.836, 7.142], [8.065, 0.122, 8.455], [1.672, 2.806, 13.116], [1.164, 7.559, 11.779], [5.593, 2.446, 11.547], [1.141, 4.42, 7.536], [4.697, 5.555, 5.576], [0.908, 3.171, 11.722], [8.778, 3.854, 13.64], [2.021, 5.082, 5.171], [1.091, 3.98, 5.969], [1.411, 7.118, 14.239], [5.64, 9.48, 15.003], [6.965, 6.523, 6.719], [9.325, 10.266, 9.482], [4.821, 4.833, 9.407], [1.132, 6.302, 9.395], [5.476, 10.496, 8.319], [8.024, 7.098, 8.998], [4.266, 1.364, 6.357], [8.49, 2.088, 6.726], [3.159, 6.142, 5.701], [2.283, 10.496, 5.386], [4.703, 10.426, 9.796], [0.91, 4.829, 11.547], [1.763, 2.452, 10.47], [5.131, 6.323, 9.937], [9.384, 10.019, 6.346], [2.674, 8.983, 5.899], [4.204, 9.258, 6.477], [2.622, 1.268, 6.369], [8.585, 3.684, 6.383], [8.774, 4.814, 7.563], [2.877, 6.382, 7.288], [1.733, 1.094, 9.53], [6.706, 0.15, 6.15], [2.934, 7.616, 5.017], [1.292, 8.655, 6.731], [8.659, 1.352, 13.812], [8.154, 0.487, 6.877], [1.854, 2.555, 5.791], [7.189, 2.558, 11.871], [3.211, 4.673, 9.196], [6.534, 0.331, 15.433], [5.237, 3.723, 10.544], [9.471, 7.399, 6.949], [6.204, 4.461, 15.901], [7.084, 4.106, 5.792], [8.685, 9.303, 10.64], [8.594, 2.555, 12.696], [5.394, 1.072, 10.697], [4.623, 7.258, 12.386], [10.009, 3.853, 5.536], [5.543, 4.683, 7.939], [4.479, 10.229, 14.156], [9.456, 6.63, 11.026], [8.344, 7.693, 10.458], [1.483, 9.736, 13.386], [0.797, 8.266, 13.27], [2.164, 1.002, 7.929], [5.362, 7.518, 11.037], [2.068, 5.464, 8.352], [9.873, 2.609, 11.666], [3.042, 0.196, 10.07], [4.657, 2.357, 12.892], [8.352, 6.4, 7.582], [6.032, 5.204, 6.466], [10.206, 9.215, 8.723], [9.53, 3.367, 22.338], [2.024, 10.227, 21.719], [2.155, 1.755, 20.186], [7.839, 7.244, 18.873], [2.825, 10.491, 18.314], [3.274, 8.218, 20.187], [3.466, 8.628, 22.168], [10.092, 1.797, 20.514], [7.716, 4.565, 20.294], [9.324, 8.497, 18.175], [10.108, 8.711, 23.983], [5.973, 3.757, 20.911], [2.054, 1.632, 23.644], [3.235, 1.591, 21.981], [1.394, 0.071, 16.551], [2.507, 5.227, 16.19], [6.536, 0.017, 17.562], [4.284, 3.409, 22.134], [8.841, 1.448, 22.133], [0.756, 0.019, 20.062], [7.959, 9.242, 16.936], [6.965, 4.784, 22.878], [6.055, 0.114, 21.037], [10.427, 9.103, 16.428], [9.92, 7.061, 22.097], [7.367, 7.774, 23.909], [6.092, 6.648, 22.958], [0.414, 0.791, 18.182], [10.035, 10.202, 21.843], [1.659, 3.583, 21.844], [2.135, 8.679, 23.798], [2.732, 1.422, 15.437], [0.09, 1.572, 15.706], [0.781, 6.954, 23.558], [1.878, 6.843, 21.859], [4.668, 1.418, 20.375], [6.081, 7.314, 19.883], [2.536, 5.042, 19.943], [2.047, 5.058, 23.867], [3.742, 1.923, 18.68], [8.115, 1.515, 16.945], [5.856, 5.642, 14.894], [8.855, 2.869, 15.488], [4.945, 6.669, 18.34], [8.874, 5.271, 22.099], [2.46, 6.879, 18.141], [0.972, 3.485, 19.804], [4.795, 3.707, 19.194], [1.294, 6.77, 19.816], [3.178, 5.204, 22.159], [0.666, 3.416, 23.538], [5.172, 5.757, 21.098], [8.537, 8.57, 22.504], [10.05, 1.451, 23.826], [3.708, 8.594, 18.059], [10.411, 5.237, 20.316], [6.95, 2.085, 21.636], [7.534, 10.364, 22.502], [3.648, 5.078, 17.96], [10.071, 5.242, 23.879], [5.165, 9.065, 16.566], [5.551, 8.419, 21.721], [7.571, 7.025, 21.459], [5.699, 9.304, 19.23], [4.096, 6.794, 23.219], [4.462, 0.052, 22.406], [9.153, 10.049, 19.445], [10.33, 6.661, 18.016], [9.0, 1.515, 18.688], [9.876, 3.348, 18.519], [10.166, 4.291, 15.902], [0.842, 10.301, 23.432], [2.49, 8.796, 16.45], [0.638, 8.618, 19.47], [1.478, 3.308, 15.812], [7.518, 4.662, 16.854], [8.66, 9.883, 14.875], [2.79, 0.816, 13.324], [5.038, 1.834, 15.176], [7.006, 7.484, 11.337], [0.106, 0.771, 9.786], [7.927, 6.385, 13.66], [4.997, 1.309, 17.303], [3.517, 5.548, 13.579], [7.099, 0.995, 19.322], [8.751, 5.205, 18.486], [2.259, 3.263, 18.03], [6.84, 8.638, 14.358], [4.773, 3.953, 16.551], [6.712, 3.103, 15.105], [1.235, 7.024, 16.309]]}, "structure_after_r2SCAN": {"cell_angstrom": [10.5, 10.5, 29.0], "elements": "O O Si Si Si O O O Si O O Si O O Si O Si O Si Si O O O O O Si O Si O O O O Si O Si Si O O Si O O O O Si O O O O O O Si O O Si O O O O O O Si O Si O Si Si O O O Si Si O O O O O O O Hf O O Hf O Hf O Hf Hf O Hf O Hf Hf O O Hf O O O Hf O O O O O O Hf O O Hf O O Hf O O Hf O Hf O Hf O Hf Hf Hf O Hf O Hf O O O Hf O O O O O O O O O Hf O O Hf O O Lu O Lu Lu Lu O O Ba O Ba O Lu O O O O Lu", "tags": "1110001110011001101110100001111000000010001001111010111100111110101110002211112111212211122112112221222112211121111121111221221112121211221111121111111111111111111", "positions_angstrom": [[5.135, 9.044, 10.375], [9.913, 8.608, 13.367], [0.623, 6.412, 10.833], [5.177, 0.056, 6.756], [10.236, 8.836, 7.142], [8.065, 0.122, 8.455], [1.773, 2.909, 12.973], [1.26, 7.723, 11.513], [5.687, 2.563, 11.422], [1.141, 4.42, 7.536], [4.697, 5.555, 5.576], [1.012, 3.287, 11.588], [8.882, 3.96, 13.366], [2.021, 5.082, 5.171], [1.091, 3.98, 5.969], [1.549, 7.152, 13.944], [5.873, 9.558, 14.686], [6.965, 6.523, 6.719], [9.328, 10.263, 9.487], [4.83, 4.943, 9.385], [1.082, 6.354, 9.275], [5.476, 10.496, 8.319], [8.036, 7.08, 9.005], [4.266, 1.364, 6.357], [8.49, 2.088, 6.726], [3.159, 6.142, 5.701], [2.283, 10.496, 5.386], [4.723, 10.467, 9.792], [1.048, 4.94, 11.44], [1.851, 2.482, 10.379], [5.116, 6.447, 9.87], [9.384, 10.019, 6.346], [2.674, 8.983, 5.899], [4.204, 9.258, 6.477], [2.622, 1.268, 6.369], [8.585, 3.684, 6.383], [8.774, 4.814, 7.563], [2.877, 6.382, 7.288], [1.748, 1.084, 9.522], [6.706, 0.15, 6.15], [2.934, 7.616, 5.017], [1.292, 8.655, 6.731], [8.853, 1.453, 13.499], [8.154, 0.487, 6.877], [1.854, 2.555, 5.791], [7.302, 2.599, 11.612], [3.216, 4.731, 9.226], [6.767, 0.404, 15.149], [5.3, 3.878, 10.521], [9.471, 7.399, 6.949], [6.426, 4.506, 15.617], [7.084, 4.106, 5.792], [8.661, 9.301, 10.624], [8.708, 2.671, 12.422], [5.351, 1.204, 10.606], [4.564, 7.364, 12.333], [10.009, 3.853, 5.536], [5.543, 4.683, 7.939], [4.703, 10.337, 13.871], [9.507, 6.661, 11.024], [8.348, 7.682, 10.465], [1.722, 9.811, 13.201], [0.992, 8.369, 13.032], [2.164, 1.002, 7.929], [5.396, 7.581, 11.038], [2.068, 5.464, 8.352], [9.977, 2.773, 11.399], [3.054, 0.187, 10.081], [4.793, 2.523, 12.784], [8.352, 6.4, 7.582], [6.032, 5.204, 6.466], [10.206, 9.215, 8.723], [9.854, 3.446, 22.015], [2.349, 10.306, 21.396], [2.468, 1.849, 19.884], [8.139, 7.311, 18.566], [3.066, 10.541, 18.071], [3.594, 8.292, 19.881], [3.791, 8.706, 21.845], [10.413, 1.877, 20.187], [8.021, 4.626, 19.953], [9.614, 8.565, 17.864], [10.433, 8.79, 23.66], [6.288, 3.818, 20.588], [2.379, 1.711, 23.321], [3.56, 1.67, 21.658], [1.662, 0.136, 16.245], [2.736, 5.289, 15.904], [6.82, 0.072, 17.267], [4.608, 3.488, 21.811], [9.166, 1.527, 21.81], [1.093, 0.088, 19.721], [8.218, 9.282, 16.641], [7.29, 4.862, 22.555], [6.374, 0.196, 20.73], [10.699, 9.171, 16.144], [10.245, 7.14, 21.774], [7.692, 7.853, 23.586], [6.416, 6.726, 22.634], [0.718, 0.9, 17.865], [10.36, 10.281, 21.52], [1.984, 3.662, 21.521], [2.46, 8.758, 23.475], [2.947, 1.504, 15.186], [0.28, 1.607, 15.388], [1.106, 7.032, 23.235], [2.203, 6.922, 21.536], [4.99, 1.504, 20.057], [6.381, 7.386, 19.562], [2.836, 5.131, 19.622], [2.372, 5.137, 23.544], [4.015, 2.016, 18.392], [8.382, 1.552, 16.644], [6.069, 5.661, 14.585], [9.076, 2.909, 15.18], [5.237, 6.731, 18.037], [9.199, 5.35, 21.776], [2.758, 6.969, 17.838], [1.253, 3.554, 19.499], [5.064, 3.788, 18.892], [1.591, 6.843, 19.517], [3.503, 5.283, 21.836], [0.991, 3.494, 23.215], [5.494, 5.832, 20.785], [8.862, 8.649, 22.181], [10.375, 1.529, 23.503], [3.996, 8.681, 17.756], [10.708, 5.312, 20.003], [7.264, 2.16, 21.33], [7.859, 10.443, 22.179], [3.919, 5.166, 17.669], [10.396, 5.32, 23.556], [5.432, 9.124, 16.252], [5.876, 8.498, 21.398], [7.895, 7.108, 21.138], [5.994, 9.372, 18.912], [4.421, 6.873, 22.896], [4.787, 0.13, 22.083], [9.48, 10.133, 19.115], [10.614, 6.729, 17.682], [9.302, 1.591, 18.373], [10.173, 3.424, 18.186], [10.353, 4.361, 15.579], [1.167, 10.379, 23.109], [2.775, 8.891, 16.15], [0.935, 8.68, 19.165], [1.673, 3.376, 15.556], [7.724, 4.776, 16.564], [8.897, 10.019, 14.618], [2.989, 0.913, 13.05], [5.236, 1.897, 14.956], [7.027, 7.423, 11.35], [0.131, 0.75, 9.806], [8.292, 6.479, 13.7], [5.247, 1.325, 17.052], [3.722, 5.437, 13.368], [7.418, 1.048, 19.023], [9.042, 5.275, 18.144], [2.524, 3.343, 17.738], [7.081, 8.746, 14.03], [4.999, 3.988, 16.269], [6.939, 3.127, 14.878], [1.522, 7.126, 16.02]]}, "run_times": ["melt and quench of 2 cells with the learned potential PET-MAD, 64 runs (163 atoms): 1,997 to 6,034 s each on 4 vCPUs (AMD EPYC, Intel Xeon).", "r²SCAN relaxation, 128 runs (163 atoms): 150 to 2,032 s each on 16 vCPUs (AMD EPYC, Intel Xeon).", "HSE06 single point, 4 runs (163 atoms): 460 to 1,134 s each on 16 vCPUs (AMD EPYC, Intel Xeon)."]}